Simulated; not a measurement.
{"formula": "Sc3TiNb3N8", "space_group": "R-3m", "property": "band gap", "method": {"name": "HSE06, without phonons or spin–orbit coupling", "program": "dft", "known_error": "In our tests HSE06 closed several narrow gaps, of up to 0.3 eV, and an optical one of 0.75 eV. A zero can also be false where the real crystal has a lower symmetry."}, "notes": ["The calculation keeps the crystal's symmetry, so it could miss a gap that needs orbitals or charges to order, or atoms to pair."], "structure": {"cell": {"a": 6.144, "c": 15.475}, "sites": [["Sc", "9d", 0.5, 0, 0.5], ["Ti", "3a", 0, 0, 0], ["Nb", "9e", 0.5, 0, 0], ["N", "6c", 0, 0, 0.2499], ["N", "18h", 0.1604, 0.8396, 0.0761]], "relaxed_in": "r²SCAN", "starting_structure": "a calculated one from the Alexandria database"}, "values": {"band_gap_eV": 0.0}, "ground_state": {"method": "r²SCAN", "program": "dft", "energy_above_hull_meV_per_atom": 80, "band_gap_eV": 0.0, "magnetic_order": "none"}, "run_times": {"this_property": ["HSE06 single point with band energies (15 atoms, 108 k-points, bands at 8 k-points): 45 s on 16 vCPUs (AMD EPYC).", "HSE06 single point (15 atoms, 108 k-points): 21 s on 16 vCPUs (AMD EPYC).", "Together these used 18 vCPU-minutes."]}}